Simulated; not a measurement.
{"material": "amorphous Hf₀.₉P₀.₁O₂.₀₅ on 3C-SiC", "family": "amorphous insulators on silicon, germanium and other cubic channels", "design": {"channel": "3C-SiC", "host": "Hf", "guest": "P", "share": 0.1, "nitrogen": 0}, "what": "one periodic stack of amorphous Hf₀.₉P₀.₁O₂.₀₅ and 3C-SiC(001), with two interfaces", "formula": "Hf23C60O71P2Si70", "method": "A stack is periodic, with two abrupt interfaces on 3C-SiC(001), and has no native oxide, interlayer, hydrogen or fixed charge. Both of the channel's faces end in Si. The insulator has just enough extra anions to take the electrons of the faces' cut bonds. The insulator was melted and quenched between the faces by the learned potential PET-MAD, with every mass set to 25 u, under restraints that keep the channel whole, its back bonds free of anions, the anions apart and the film unpolarised. Then r²SCAN relaxed it for up to about eight steps at one k-point, with the channel's inner planes held, and lined up the two sides by the potentials at their atoms. The insulator's edges are medians over 6 cells of the glass alone, which PET-MAD quenched and r²SCAN relaxed. They are from PBE0 with 1/ε∞ of exact exchange, in one snapshot of PET-MAD's zero-point and 300 K vibrations. The channel's edges are HSE06's at r²SCAN's lattice, with the valence edge raised as spin–orbit coupling raises r²SCAN's. The code is our DFT code, but for the channel's lattice and spin–orbit shift and the glass's ε∞, which are VASP's.", "check_against_measurements": {"summary": "This method failed its check, against internal photoemission from one group on 12 channels and photoemission from seven groups on silicon. Between channels, a change in the insulator's conduction edge over the channel's valence edge was 0.68 eV off (root mean square), where 0.5 was allowed and predicting no change gives 0.70. A change of insulator was 0.69 eV off for electrons, against 0.64, and 0.87 for holes, against 0.92. Without silica, both were about twice as far off as predicting no change. Against internal photoemission, the conduction edges of insulators other than silica lay 0.5 eV too low on silicon, on average, and 0.5 eV too high on germanium. Barriers for holes were 0.7 eV too high on average, and Al₂O₃'s and HfO₂'s on silicon 0.9 to 2.3 eV too high. Nine of the alloy channels weren't compared, SiGe among them. The channel's gap, which the barrier for electrons subtracts, is unchecked, as are the density, the permittivity and the bonds.", "properties": {}}, "caveats": ["The potential feels no long-range field, and it sets where the ions near the interface end up, and so the interface's dipole. Melting eight pairs again in r²SCAN moved their mean barriers by up to 0.7 eV, and the standard errors leave that out.", "A stack has a gap if r²SCAN gives it over 0.3 eV at its one k-point. The others are averaged in, and the mean is unsound if they are the majority.", "By our own rule, a cell is partly crystallised if its cations' strongest Bragg peak is over half a perfect crystal's. Glassy ones have 0.15 to 0.4 of it, and some lie between.", "The hybrid's gaps of these glasses can miss those of real films by about 2 eV either way. Silica's is 9.9 eV against a measured 8.9 (Afanas'ev and Stesmans, 2000)."], "this_stack": {"electron_barrier_ev": 2.682, "hole_barrier_ev": 1.495, "r2scan_gap_at_one_k_point_ev": 2.635}, "mean_of_all_stacks": {"electron_barrier_ev": 2.408, "hole_barrier_ev": 1.769, "percent_with_a_gap": 100.0}, "partly_crystallised": false, "strongest_bragg_peak_of_the_cations": 0.339, "mean_atom_of_the_channel_faces": {"bonds_to_insulator_anions": 2.0, "bonds_to_insulator_cations": 0.0, "bonds_along_the_face": 0.0, "share_with_under_four_bonds": 0.0}, "largest_force_left_ev_angstrom": 0.313, "quench_ps": 13.8, "structure_from_learned_potential": {"lattice_angstrom": [[8.708, 4.354, 0.0], [-4.354, 8.708, 0.0], [0.0, 0.0, 31.587]], "sites_fractional": [["Si", 0.9874, 0.0015, 0.4055], ["Si", 0.271, 0.0868, 0.4178], ["Si", 0.1685, 0.4125, 0.4211], ["Si", 0.5195, 0.5039, 0.4167], ["Si", 0.4209, 0.8043, 0.4164], ["Si", 0.7008, 0.9006, 0.4065], ["Si", 0.6231, 0.203, 0.4173], ["Si", 0.8999, 0.3003, 0.4071], ["Si", 0.7954, 0.5995, 0.4073], ["Si", 0.0677, 0.7116, 0.4183], ["C", 0.2502, 0.2556, 0.386], ["C", 0.3451, 0.9471, 0.3814], ["C", 0.4517, 0.6491, 0.3814], ["C", 0.5536, 0.3481, 0.3823], ["C", 0.6493, 0.0556, 0.3781], ["C", 0.7491, 0.7501, 0.3747], ["C", 0.8499, 0.4512, 0.3755], ["C", 0.9439, 0.1511, 0.3741], ["C", 0.0443, 0.8488, 0.3768], ["C", 0.1435, 0.5604, 0.3831], ["Si", 0.103, 0.2023, 0.3448], ["Si", 0.1999, 0.8969, 0.3447], ["Si", 0.2984, 0.6012, 0.3472], ["Si", 0.3998, 0.3004, 0.348], ["Si", 0.4953, 0.002, 0.3453], ["Si", 0.5959, 0.6988, 0.3435], ["Si", 0.6974, 0.3986, 0.3438], ["Si", 0.7956, 0.1005, 0.342], ["Si", 0.899, 0.7988, 0.342], ["Si", 0.0022, 0.5034, 0.3441], ["C", 0.15, 0.05, 0.3101], ["C", 0.45, 0.15, 0.3101], ["C", 0.35, 0.45, 0.3101], ["C", 0.65, 0.55, 0.3101], ["C", 0.55, 0.85, 0.3101], ["C", 0.85, 0.95, 0.3101], ["C", 0.75, 0.25, 0.3101], ["C", 0.05, 0.35, 0.3101], ["C", 0.95, 0.65, 0.3101], ["C", 0.25, 0.75, 0.3101], ["Si", 0.0, 0.0, 0.2757], ["Si", 0.3, 0.1, 0.2757], ["Si", 0.2, 0.4, 0.2757], ["Si", 0.5, 0.5, 0.2757], ["Si", 0.4, 0.8, 0.2757], ["Si", 0.7, 0.9, 0.2757], ["Si", 0.6, 0.2, 0.2757], ["Si", 0.9, 0.3, 0.2757], ["Si", 0.8, 0.6, 0.2757], ["Si", 0.1, 0.7, 0.2757], ["C", 0.25, 0.25, 0.2412], ["C", 0.35, 0.95, 0.2412], ["C", 0.45, 0.65, 0.2412], ["C", 0.55, 0.35, 0.2412], ["C", 0.65, 0.05, 0.2412], ["C", 0.75, 0.75, 0.2412], ["C", 0.85, 0.45, 0.2412], ["C", 0.95, 0.15, 0.2412], ["C", 0.05, 0.85, 0.2412], ["C", 0.15, 0.55, 0.2412], ["Si", 0.1, 0.2, 0.2068], ["Si", 0.2, 0.9, 0.2068], ["Si", 0.3, 0.6, 0.2068], ["Si", 0.4, 0.3, 0.2068], ["Si", 0.5, 1.0, 0.2068], ["Si", 0.6, 0.7, 0.2068], ["Si", 0.7, 0.4, 0.2068], ["Si", 0.8, 0.1, 0.2068], ["Si", 0.9, 0.8, 0.2068], ["Si", 1.0, 0.5, 0.2068], ["C", 0.15, 0.05, 0.1723], ["C", 0.45, 0.15, 0.1723], ["C", 0.35, 0.45, 0.1723], ["C", 0.65, 0.55, 0.1723], ["C", 0.55, 0.85, 0.1723], ["C", 0.85, 0.95, 0.1723], ["C", 0.75, 0.25, 0.1723], ["C", 0.05, 0.35, 0.1723], ["C", 0.95, 0.65, 0.1723], ["C", 0.25, 0.75, 0.1723], ["Si", 0.0, 0.0, 0.1378], ["Si", 0.3, 0.1, 0.1378], ["Si", 0.2, 0.4, 0.1378], ["Si", 0.5, 0.5, 0.1378], ["Si", 0.4, 0.8, 0.1378], ["Si", 0.7, 0.9, 0.1378], ["Si", 0.6, 0.2, 0.1378], ["Si", 0.9, 0.3, 0.1378], ["Si", 0.8, 0.6, 0.1378], ["Si", 0.1, 0.7, 0.1378], ["C", 0.25, 0.25, 0.1034], ["C", 0.35, 0.95, 0.1034], ["C", 0.45, 0.65, 0.1034], ["C", 0.55, 0.35, 0.1034], ["C", 0.65, 0.05, 0.1034], ["C", 0.75, 0.75, 0.1034], ["C", 0.85, 0.45, 0.1034], ["C", 0.95, 0.15, 0.1034], ["C", 0.05, 0.85, 0.1034], ["C", 0.15, 0.55, 0.1034], ["Si", 0.0988, 0.198, 0.0692], ["Si", 0.1949, 0.8964, 0.0666], ["Si", 0.2996, 0.5975, 0.0685], ["Si", 0.4018, 0.2969, 0.0697], ["Si", 0.5001, 0.999, 0.0691], ["Si", 0.5996, 0.7013, 0.0693], ["Si", 0.6984, 0.4032, 0.0697], ["Si", 0.7985, 0.104, 0.0696], ["Si", 0.903, 0.8035, 0.0678], ["Si", 0.0012, 0.5017, 0.0698], ["C", 0.1424, 0.0477, 0.0313], ["C", 0.4499, 0.1471, 0.0345], ["C", 0.3539, 0.4446, 0.0354], ["C", 0.6495, 0.5536, 0.0344], ["C", 0.55, 0.8492, 0.0337], ["C", 0.8487, 0.9579, 0.0341], ["C", 0.7474, 0.2561, 0.0353], ["C", 0.051, 0.3513, 0.0367], ["C", 0.9539, 0.6505, 0.0332], ["C", 0.2452, 0.743, 0.0308], ["Si", 0.9785, 0.0357, 0.9962], ["Si", 0.3009, 0.0919, 0.0008], ["Si", 0.2072, 0.3798, 0.0033], ["Si", 0.5001, 0.4987, 0.0011], ["Si", 0.4001, 0.7956, 0.0001], ["Si", 0.6995, 0.907, 0.0013], ["Si", 0.5995, 0.2024, 0.0014], ["Si", 0.8956, 0.3215, 0.0035], ["Si", 0.7992, 0.6065, 0.0019], ["Si", 0.1058, 0.6613, 0.9944], ["O", 0.313, 0.1023, 0.7416], ["O", 0.34, 0.0496, 0.4621], ["Hf", 0.9151, 0.8047, 0.9147], ["O", 0.8468, 0.944, 0.4317], ["Hf", 0.702, 0.1496, 0.5139], ["O", 0.4236, 0.0497, 0.8129], ["Hf", 0.5977, 0.8267, 0.5486], ["O", 0.5676, 0.3784, 0.712], ["O", 0.1651, 0.0285, 0.8015], ["O", 0.9088, 0.1817, 0.8214], ["O", 0.2346, 0.5566, 0.6523], ["O", 0.3512, 0.9451, 0.9763], ["Hf", 0.7538, 0.7089, 0.8166], ["O", 0.5825, 0.9854, 0.7539], ["Hf", 0.4109, 0.1321, 0.5685], ["O", 0.0893, 0.8068, 0.4613], ["O", 0.2021, 0.7199, 0.5348], ["O", 0.9028, 0.0808, 0.5014], ["O", 0.6983, 0.9266, 0.5033], ["O", 0.063, 0.922, 0.5354], ["O", 0.7832, 0.2284, 0.6269], ["Hf", 0.3881, 0.1051, 0.6782], ["O", 0.2259, 0.1222, 0.5382], ["Hf", 0.726, 0.2851, 0.687], ["O", 0.5711, 0.8528, 0.4343], ["O", 0.9198, 0.6508, 0.4376], ["O", 0.308, 0.4743, 0.5553], ["Hf", 0.9659, 0.9919, 0.8126], ["Hf", 0.0425, 0.7428, 0.5792], ["O", 0.9885, 0.8935, 0.8639], ["O", 0.0788, 0.8065, 0.7121], ["O", 0.9439, 0.19, 0.9764], ["Hf", 0.5038, 0.7868, 0.7379], ["O", 0.5863, 0.1266, 0.6685], ["O", 0.3402, 0.0576, 0.6204], ["O", 0.7719, 0.2597, 0.4367], ["O", 0.1647, 0.5132, 0.976], ["Hf", 0.5231, 0.4596, 0.5714], ["O", 0.8525, 0.2747, 0.5461], ["O", 0.8301, 0.0081, 0.6852], ["O", 0.4164, 0.9221, 0.5402], ["O", 0.2915, 0.2984, 0.6748], ["O", 0.5117, 0.64, 0.5346], ["O", 0.6448, 0.8242, 0.6107], ["Hf", 0.9026, 0.8714, 0.4963], ["P", 0.3039, 0.0077, 0.7796], ["O", 0.1615, 0.8198, 0.6223], ["O", 0.721, 0.5253, 0.5841], ["O", 0.6497, 0.0537, 0.977], ["O", 0.2546, 0.2389, 0.9769], ["O", 0.3273, 0.8574, 0.7706], ["Hf", 0.2323, 0.7576, 0.6764], ["O", 0.559, 0.2911, 0.5376], ["Hf", 0.7081, 0.6422, 0.6426], ["O", 0.3752, 0.6358, 0.7176], ["O", 0.7578, 0.7578, 0.9745], ["O", 0.5504, 0.3504, 0.9771], ["O", 0.4071, 0.3127, 0.6037], ["O", 0.0559, 0.713, 0.9484], ["O", 0.8056, 0.4623, 0.6603], ["O", 0.7735, 0.7153, 0.8784], ["O", 0.4519, 0.6468, 0.9765], ["O", 0.6796, 0.7327, 0.7021], ["Hf", 0.7412, 0.0201, 0.6269], ["O", 0.6213, 0.057, 0.5693], ["Hf", 0.2133, 0.4078, 0.6096], ["O", 0.6789, 0.968, 0.8278], ["O", 0.8449, 0.2779, 0.7368], ["O", 0.5731, 0.155, 0.4631], ["O", 0.8876, 0.7442, 0.6462], ["O", 0.1816, 0.4984, 0.4651], ["O", 0.0368, 0.5349, 0.5901], ["Hf", 0.8797, 0.8295, 0.7057], ["O", 0.6667, 0.558, 0.4363], ["O", 0.8572, 0.7509, 0.5441], ["O", 0.0629, 0.272, 0.6015], ["Hf", 0.7914, 0.3156, 0.7937], ["O", 0.873, 0.8406, 0.7762], ["O", 0.6185, 0.2021, 0.7981], ["Hf", 0.3199, 0.5867, 0.5018], ["Hf", 0.8764, 0.3931, 0.598], ["O", 0.8019, 0.5141, 0.8062], ["O", 0.4331, 0.4727, 0.4577], ["Hf", 0.2476, 0.9176, 0.5035], ["O", 0.5143, 0.545, 0.6354], ["O", 0.8472, 0.4628, 0.9769], ["O", 0.9102, 0.0054, 0.5938], ["O", 0.3886, 0.8909, 0.6878], ["O", 0.5752, 0.7086, 0.7908], ["O", 0.3444, 0.7638, 0.4607], ["Hf", 0.4087, 0.465, 0.6847], ["Hf", 0.016, 0.1251, 0.5553], ["O", 0.1105, 0.0565, 0.4348], ["O", 0.0283, 0.3341, 0.4363], ["P", 0.5844, 0.0469, 0.7988], ["O", 0.9531, 0.9589, 0.9523]]}, "structure_after_r2scan": {"lattice_angstrom": [[8.708, 4.354, 0.0], [-4.354, 8.708, 0.0], [0.0, 0.0, 31.587]], "sites_fractional": [["Si", 0.9895, 0.0018, 0.4056], ["Si", 0.2741, 0.0825, 0.4202], ["Si", 0.1733, 0.4103, 0.4203], ["Si", 0.5256, 0.4993, 0.4155], ["Si", 0.4266, 0.8025, 0.4158], ["Si", 0.706, 0.9007, 0.4065], ["Si", 0.6273, 0.1995, 0.4187], ["Si", 0.9025, 0.3011, 0.4074], ["Si", 0.799, 0.6008, 0.4075], ["Si", 0.0737, 0.7099, 0.4177], ["C", 0.2531, 0.2536, 0.3866], ["C", 0.3472, 0.9461, 0.3821], ["C", 0.4543, 0.6466, 0.3812], ["C", 0.5579, 0.3444, 0.3821], ["C", 0.6525, 0.0553, 0.3783], ["C", 0.7521, 0.75, 0.3747], ["C", 0.8523, 0.452, 0.3758], ["C", 0.9452, 0.1517, 0.3743], ["C", 0.0461, 0.8485, 0.3768], ["C", 0.1455, 0.5593, 0.3825], ["Si", 0.1046, 0.2019, 0.3454], ["Si", 0.2013, 0.8974, 0.345], ["Si", 0.3001, 0.6008, 0.347], ["Si", 0.4015, 0.2994, 0.3485], ["Si", 0.4971, 0.0021, 0.3459], ["Si", 0.5981, 0.6988, 0.3437], ["Si", 0.6997, 0.3981, 0.3441], ["Si", 0.7972, 0.1013, 0.3422], ["Si", 0.9009, 0.7992, 0.3421], ["Si", 0.0033, 0.5035, 0.3441], ["C", 0.15, 0.05, 0.3101], ["C", 0.45, 0.15, 0.3101], ["C", 0.35, 0.45, 0.3101], ["C", 0.65, 0.55, 0.3101], ["C", 0.55, 0.85, 0.3101], ["C", 0.85, 0.95, 0.3101], ["C", 0.75, 0.25, 0.3101], ["C", 0.05, 0.35, 0.3101], ["C", 0.95, 0.65, 0.3101], ["C", 0.25, 0.75, 0.3101], ["Si", 0.0, 0.0, 0.2757], ["Si", 0.3, 0.1, 0.2757], ["Si", 0.2, 0.4, 0.2757], ["Si", 0.5, 0.5, 0.2757], ["Si", 0.4, 0.8, 0.2757], ["Si", 0.7, 0.9, 0.2757], ["Si", 0.6, 0.2, 0.2757], ["Si", 0.9, 0.3, 0.2757], ["Si", 0.8, 0.6, 0.2757], ["Si", 0.1, 0.7, 0.2757], ["C", 0.25, 0.25, 0.2412], ["C", 0.35, 0.95, 0.2412], ["C", 0.45, 0.65, 0.2412], ["C", 0.55, 0.35, 0.2412], ["C", 0.65, 0.05, 0.2412], ["C", 0.75, 0.75, 0.2412], ["C", 0.85, 0.45, 0.2412], ["C", 0.95, 0.15, 0.2412], ["C", 0.05, 0.85, 0.2412], ["C", 0.15, 0.55, 0.2412], ["Si", 0.1, 0.2, 0.2068], ["Si", 0.2, 0.9, 0.2068], ["Si", 0.3, 0.6, 0.2068], ["Si", 0.4, 0.3, 0.2068], ["Si", 0.5, 1.0, 0.2068], ["Si", 0.6, 0.7, 0.2068], ["Si", 0.7, 0.4, 0.2068], ["Si", 0.8, 0.1, 0.2068], ["Si", 0.9, 0.8, 0.2068], ["Si", 1.0, 0.5, 0.2068], ["C", 0.15, 0.05, 0.1723], ["C", 0.45, 0.15, 0.1723], ["C", 0.35, 0.45, 0.1723], ["C", 0.65, 0.55, 0.1723], ["C", 0.55, 0.85, 0.1723], ["C", 0.85, 0.95, 0.1723], ["C", 0.75, 0.25, 0.1723], ["C", 0.05, 0.35, 0.1723], ["C", 0.95, 0.65, 0.1723], ["C", 0.25, 0.75, 0.1723], ["Si", 0.0, 0.0, 0.1378], ["Si", 0.3, 0.1, 0.1378], ["Si", 0.2, 0.4, 0.1378], ["Si", 0.5, 0.5, 0.1378], ["Si", 0.4, 0.8, 0.1378], ["Si", 0.7, 0.9, 0.1378], ["Si", 0.6, 0.2, 0.1378], ["Si", 0.9, 0.3, 0.1378], ["Si", 0.8, 0.6, 0.1378], ["Si", 0.1, 0.7, 0.1378], ["C", 0.25, 0.25, 0.1034], ["C", 0.35, 0.95, 0.1034], ["C", 0.45, 0.65, 0.1034], ["C", 0.55, 0.35, 0.1034], ["C", 0.65, 0.05, 0.1034], ["C", 0.75, 0.75, 0.1034], ["C", 0.85, 0.45, 0.1034], ["C", 0.95, 0.15, 0.1034], ["C", 0.05, 0.85, 0.1034], ["C", 0.15, 0.55, 0.1034], ["Si", 0.0983, 0.1971, 0.0689], ["Si", 0.1952, 0.8962, 0.0666], ["Si", 0.3, 0.5969, 0.0686], ["Si", 0.4017, 0.2968, 0.0696], ["Si", 0.5001, 0.9988, 0.069], ["Si", 0.5995, 0.701, 0.0692], ["Si", 0.6984, 0.4024, 0.0696], ["Si", 0.7988, 0.1033, 0.0695], ["Si", 0.903, 0.803, 0.0679], ["Si", 0.0013, 0.5009, 0.0699], ["C", 0.1416, 0.0461, 0.031], ["C", 0.4495, 0.1469, 0.0346], ["C", 0.3537, 0.4442, 0.0355], ["C", 0.649, 0.5527, 0.0347], ["C", 0.5498, 0.8487, 0.0338], ["C", 0.8488, 0.9566, 0.0342], ["C", 0.7475, 0.2551, 0.0354], ["C", 0.0508, 0.3504, 0.0368], ["C", 0.9539, 0.6499, 0.0336], ["C", 0.2462, 0.7425, 0.0316], ["Si", 0.977, 0.033, 0.9954], ["Si", 0.3003, 0.0912, 0.001], ["Si", 0.2068, 0.3792, 0.0035], ["Si", 0.4998, 0.4981, 0.0013], ["Si", 0.3998, 0.7949, 0.0004], ["Si", 0.6991, 0.9073, 0.0017], ["Si", 0.5991, 0.2024, 0.0016], ["Si", 0.8961, 0.3195, 0.0037], ["Si", 0.7992, 0.604, 0.0027], ["Si", 0.108, 0.6611, 0.9962], ["O", 0.3364, 0.0264, 0.7492], ["O", 0.3372, 0.0441, 0.4655], ["Hf", 0.9126, 0.791, 0.9175], ["O", 0.8513, 0.9427, 0.4325], ["Hf", 0.714, 0.1199, 0.5156], ["O", 0.4704, 0.9857, 0.817], ["Hf", 0.634, 0.8001, 0.5525], ["O", 0.6292, 0.409, 0.688], ["O", 0.2114, 0.9482, 0.8128], ["O", 0.9553, 0.1312, 0.8171], ["O", 0.2453, 0.502, 0.653], ["O", 0.3506, 0.9442, 0.9769], ["Hf", 0.7948, 0.6631, 0.8207], ["O", 0.608, 0.9347, 0.7523], ["Hf", 0.4373, 0.0992, 0.5762], ["O", 0.1049, 0.797, 0.4612], ["O", 0.2398, 0.7054, 0.5358], ["O", 0.9192, 0.051, 0.5044], ["O", 0.7096, 0.9062, 0.5029], ["O", 0.0749, 0.8894, 0.5368], ["O", 0.8376, 0.1921, 0.6292], ["Hf", 0.4548, 0.0459, 0.6924], ["O", 0.2447, 0.0827, 0.5491], ["Hf", 0.7765, 0.2727, 0.6851], ["O", 0.5756, 0.8536, 0.4335], ["O", 0.9225, 0.6549, 0.4385], ["O", 0.3348, 0.4386, 0.5457], ["Hf", 0.0051, 0.9379, 0.8116], ["Hf", 0.0342, 0.7442, 0.5883], ["O", 0.9956, 0.8511, 0.8645], ["O", 0.1193, 0.7468, 0.7115], ["O", 0.9438, 0.1885, 0.9765], ["Hf", 0.5363, 0.7148, 0.7396], ["O", 0.6477, 0.1008, 0.6772], ["O", 0.4082, 0.032, 0.6322], ["O", 0.776, 0.259, 0.4371], ["O", 0.1637, 0.5132, 0.9768], ["Hf", 0.5364, 0.4424, 0.5706], ["O", 0.8648, 0.2407, 0.547], ["O", 0.8772, 0.9541, 0.6887], ["O", 0.4489, 0.91, 0.5433], ["O", 0.3748, 0.2317, 0.6968], ["O", 0.5374, 0.6208, 0.5343], ["O", 0.6762, 0.7932, 0.6163], ["Hf", 0.9159, 0.8451, 0.4951], ["P", 0.3437, 0.9337, 0.7872], ["O", 0.1975, 0.7736, 0.6225], ["O", 0.7355, 0.489, 0.5856], ["O", 0.6492, 0.0538, 0.9774], ["O", 0.254, 0.2383, 0.9773], ["O", 0.3733, 0.7845, 0.7779], ["Hf", 0.2727, 0.7039, 0.6757], ["O", 0.5691, 0.2497, 0.547], ["Hf", 0.7179, 0.5952, 0.6458], ["O", 0.4115, 0.5739, 0.7142], ["O", 0.757, 0.7556, 0.9754], ["O", 0.5504, 0.3501, 0.9774], ["O", 0.4062, 0.3125, 0.6115], ["O", 0.063, 0.7192, 0.9506], ["O", 0.8675, 0.4387, 0.6563], ["O", 0.785, 0.6784, 0.8826], ["O", 0.4517, 0.6463, 0.9771], ["O", 0.7185, 0.6862, 0.7049], ["Hf", 0.7745, 0.9853, 0.6329], ["O", 0.6605, 0.0235, 0.5749], ["Hf", 0.2168, 0.4182, 0.596], ["O", 0.7273, 0.9163, 0.8238], ["O", 0.8723, 0.2704, 0.7394], ["O", 0.584, 0.1442, 0.4648], ["O", 0.9126, 0.7068, 0.6434], ["O", 0.1955, 0.4963, 0.4636], ["O", 0.0429, 0.5282, 0.5835], ["Hf", 0.919, 0.7734, 0.7064], ["O", 0.67, 0.5585, 0.4359], ["O", 0.8532, 0.7372, 0.5452], ["O", 0.0916, 0.2615, 0.5954], ["Hf", 0.8298, 0.2716, 0.7977], ["O", 0.9178, 0.7827, 0.7766], ["O", 0.6573, 0.1494, 0.7964], ["Hf", 0.3424, 0.5787, 0.4986], ["Hf", 0.9001, 0.3688, 0.5953], ["O", 0.8445, 0.4657, 0.815], ["O", 0.4466, 0.4536, 0.4566], ["Hf", 0.2716, 0.8969, 0.5089], ["O", 0.5171, 0.5511, 0.6267], ["O", 0.8478, 0.4613, 0.9776], ["O", 0.9515, 0.9597, 0.6004], ["O", 0.4305, 0.8311, 0.692], ["O", 0.6225, 0.6485, 0.7922], ["O", 0.3603, 0.7579, 0.461], ["Hf", 0.4271, 0.4067, 0.6738], ["Hf", 0.0321, 0.0913, 0.5581], ["O", 0.1121, 0.0559, 0.4345], ["O", 0.031, 0.3372, 0.4362], ["P", 0.6239, 0.994, 0.7973], ["O", 0.9456, 0.9577, 0.9513]]}, "definitions": "The barrier for holes is the channel's valence edge less the insulator's, and that for electrons is the insulator's conduction edge less the channel's. By our own rule, the glass's valence edge passes over one filled level for every 20 anions, which in oxides usually puts it 0.2 to 0.7 eV under the highest, and with nitrogen can put it further. Its conduction edge passes over up to as many empty levels that are spread over fewer than ten atoms.", "run_times": ["r²SCAN and HSE06 on the channel's crystal in our DFT code (8 atoms): 9 s on 16 vCPUs (AMD EPYC).", "melt, quench and vibrations of the glass with PET-MAD, 6 runs (110 atoms): 2,249 to 2,726 s each on 4 vCPUs (AMD EPYC).", "r²SCAN relaxation of the glass in our DFT code, 6 runs (110 atoms): 255 to 842 s each on 16 vCPUs (AMD EPYC).", "levels of the glass in our DFT code, once with HSE06 and twice with dielectric-dependent PBE0, 6 runs (110 atoms): 584 to 987 s each on 16 vCPUs (AMD EPYC, Intel Xeon).", "melt and quench of the insulator on the channel with PET-MAD, 10 runs (226 atoms): 1,140 to 4,640 s each on 16 vCPUs (AMD EPYC).", "r²SCAN relaxation of the stack in our DFT code, 10 runs (226 atoms): 101 to 424 s each on 16 vCPUs (AMD EPYC, Intel Xeon)."]}